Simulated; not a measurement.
{"formula": "CuNpSe2", "space_group": "P2_1/c", "property": "refractive index and optical absorption", "method": {"name": "r²SCAN by independent particles, moved to HSE06's gap, without excitons, local fields, phonons or spin–orbit coupling", "program": "dft", "known_error": "We have no test on magnets, and in our tests on 54 other crystals with direct gaps over 1.2 eV, it missed the refractive index measured below the gap by 3% on average."}, "notes": ["In a magnet one shift for all transitions is crude, and those within an ion's own shell, which colour many such crystals, are missing. With Np, spin–orbit coupling could lower the edge by anything from almost nothing to about 1.2 eV, and no value from this spectrum is corrected for that. If p, d or f levels of Np form a band edge, spin–orbit coupling mixes them, which can brighten a weak or forbidden transition, though not one that parity forbids, and can shrink the spread between polarisations. r²SCAN misplaces the f levels of Np, so the transitions from or to them are unreliable.", "Spin–orbit coupling, which is left out, splits a partly filled f shell, and may change the gap and this spectrum markedly.", "The onsets share the error of HSE06's gap. We have no test on such magnets, and in our tests on four magnetic dioxides of actinides HSE06 missed the measured gap by 0.3 eV on average.", "The remaining notes are on the crystal's structure and ground state.", "A partly filled 5f shell has several states in r²SCAN, and a calculation can end in one that is up to 0.1 eV per atom above the lowest, with another gap and another ranking of the magnetic orders.", "The ground state's moments on neptunium are the spins alone, without the orbital moments that spin–orbit coupling brings. The real moments on neptunium, and their order, may be quite different, or they may vanish.", "r²SCAN puts the filled 5f levels of neptunium too high and the empty ones too low, so the real gap may be much wider than r²SCAN's.", "With spin–orbit coupling a gap in r²SCAN is usually too narrow, so it needn't be nearer the real one than the gap without.", "r²SCAN can choose the wrong magnetic order, or give one to a crystal that really has none."], "caution": "The crystal's structure or ground state is in some doubt; see the notes after the results.", "values": {"refractive_index_at_long_wavelengths": 3.17, "electronic_permittivity": 10.0, "refractive_index_at_589_nm": 3.71, "refractive_index_at_589_nm_by_polarisation": {"at 5° from a": 3.47, "along b": 3.74, "nearly perpendicular to the ab plane": 3.91}, "birefringence_at_long_wavelengths": 0.163, "birefringence_at_589_nm": 0.432, "abbe_number": null, "onset_of_direct_absorption_at_1_per_μm_eV": 1.58, "onset_above_band_gap_eV": 0.3, "onset_of_direct_absorption_at_10_per_μm_eV": 1.86, "direct_absorption_at_589_nm_per_μm": 21, "efficiency_of_an_ideal_solar_cell_0.5_μm_thick_by_direct_absorption_percent": 25.2}, "structure": {"cell": {"a": 6.723, "b": 7.452, "c": 7.168, "beta": 97.39}, "sites": [["Cu", "4e", 0.0712, 0.1556, 0.0474], ["Np", "4e", 0.3065, 0.5508, 0.1942], ["Se", "4e", 0.0935, 0.6139, 0.7812], ["Se", "4e", 0.4169, 0.2229, 1.0016]], "relaxed_in": "r²SCAN", "starting_structure": "a measured one from the Crystallography Open Database"}, "ground_state": {"method": "r²SCAN", "program": "dft", "energy_above_hull_meV_per_atom": 0, "magnetic_order": "ferromagnetic"}, "notes_on_the_results": {"notes": ["Every transition is moved up by 0.63 eV, which makes the least direct gap 1.29 eV, as in HSE06. That is also its band gap, to within 0.02 eV.", "The transition across r²SCAN's least direct gap, at Γ, is weak: its Kane energy 2|p|²/m is 0.07 eV, as a mean over polarisations. The first transition at that point whose mean Kane energy is 1 eV or more lies 0.28 eV higher.", "Some polarisation reaches 1 per μm at 1.53 eV, and at 1.63 eV all of them do, a spread of 0.11 eV. The first polarisation lies at 8° from c and the last at 21° from a, 53° apart.", "Up to 8 eV, the mean ε₂, smoothed by 0.1 eV, has peaks of 7.3 at 2.2 eV, 9.4 at 3.9 eV and 8.8 at 6.8 eV.", "Light of 589 nm lies above the direct gap, so the index there is the real part of a complex one, which we haven't tested and which can change fast with the wavelength. The mean index doesn't rise from 656 nm to 486, where it is 3.98 and 3.24, so it has no Abbe number.", "Sunlight (AM1.5G) offers 36.3 mA/cm² above the band gap of 1.28 eV, of which a film 500 nm thick on a mirror, with no reflection at its front, absorbs 28.0. With only the radiative loss of a perfect absorber with that gap, a film's efficiency would be 25.2%.", "The remaining notes are on the crystal's structure and ground state.", "The ground state's band edges weren't searched for again with spin–orbit coupling, so its gap with that may be too wide."]}, "run_times": {"this_property": ["HSE06 single point with band energies, 2 runs (16 atoms, 3×3×3 k-mesh, bands at 8 k-points, spin-polarised): 44 to 92 min each on 16 vCPUs (AMD EPYC).", "PBEsol+U single point, 2 runs (16 atoms, 8 k-points, spin-polarised): 24 s to 8.3 min each on 4 vCPUs (Intel Xeon 6975P-C).", "PBEsol+U search for the lowest filling of the orbitals (16 atoms, 8 k-points, spin-polarised, light settings): 6.2 min on 4 vCPUs (Intel Xeon 6975P-C).", "HSE06 single point with band energies, with its SCF unconverged (16 atoms, 3×3×3 k-mesh, bands at 8 k-points, spin-polarised): 4.5 min on 16 vCPUs (AMD EPYC).", "r²SCAN single point with independent-particle optics, with its SCF unconverged, 4 runs (16 atoms, 128 k-points, spin-polarised): from 5.6 min (115 empty bands) to 8.7 min (1 k-point for the optics, 72 empty bands) on 16 vCPUs (AMD EPYC), summing to 28 min.", "r²SCAN single point with independent-particle optics, 2 runs (16 atoms, 128 k-points, spin-polarised): 10 min (1 k-point for the optics, 72 empty bands) and 19 min (115 empty bands, k·p interpolation between the k-points) on 32 vCPUs (AMD EPYC).", "Together these used 62 vCPU-hours."]}}